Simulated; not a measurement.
{"formula": "Na2Se", "space_group": "Fm-3m", "property": "band gap's change with temperature", "method": {"name": "the non-adiabatic theory of Allen, Heine and Cardona, with r²SCAN's electrons and harmonic phonons from displaced atoms in a supercell, and a learned potential's thermal expansion", "program": "VASP 6.6.1, with our DFT code for the Born charges, the electronic permittivity and the expansion's effect on the gap; UPET 0.3.1 for the learned potentials; phonopy 4.13.0 to test the phonons; and our own scripts for the force constants, the longest polar waves, Fröhlich's estimate and the expansion", "known_error": "In our tests on tetrahedral group IV, III–V and II–VI semiconductors, 12 slopes near 300 K were typically 12% off measurement, mostly too gentle, and 15 zero-point shifts 40% off (most against the values in Miglio et al., arXiv:2011.12765), mostly too large in size, but other crystals may err far more: in LiH the method missed nearly all of the gap's measured fall from 0 to 300 K."}, "notes": ["Each shift, and each change of the cell, is from the static crystal, whose atoms are at rest. A band edge's shift is positive upward in energy. The edges' wave vectors are the ground state's, and a real or warm crystal may order its valleys otherwise. Excitons, spin–orbit coupling and the phonons' anharmonicity are left out.", "The thermal expansion is by the quasi-harmonic approximation to first order, in the learned potential PET-OMAD, on a structure that the potential relaxed and DFT didn't. Its strains are put on the cell that is given, and DFT gives their effect on the gap.", "Such potentials' expansions are typically 10 to 20% off measurement, and sometimes far more.", "The phonons were calculated in one supercell, of 48 atoms and with one wave vector for its electrons, and interpolated to a mesh of 24×24×24, with a correction for longer polar waves.", "A broadening of the levels by 20 meV leaves the polar phonons' part of the slope unsure by about 20%, and usually too steep.", "The vibrations are calculated without rVV10, in the cell that was relaxed with it.", "Fröhlich's binding, αħω, is what the field of the polar phonons alone would give a carrier at its band edge, and is only for comparison. Its mass is the square of the mean of √m over directions and over the edge's bands, a polar phonon's energy from the edge.", "The gap at 300 K is the ground state's gap plus the shift, so it has that gap's error.", "The remaining notes are on the crystal's structure and ground state.", "The gap in r²SCAN+rVV10 is typically 20 to 30% too narrow, by our tests."], "caution": "The crystal's structure or ground state is in some doubt; see the notes after the results.", "values": {"slope_at_300_K_meV_per_K": -1.03, "zero_point_shift_meV": -212, "shift_at_300_K_meV": -426, "change_from_0_to_300_K_meV": -214, "band_gap_at_300_K_in_r²SCAN+rVV10_eV": 2.21, "by_vibrations_at_a_fixed_lattice": {"slope_at_300_K_meV_per_K": -0.78, "zero_point_shift_meV": -183, "shift_at_300_K_meV": -339}, "by_thermal_expansion": {"slope_at_300_K_meV_per_K": -0.26, "zero_point_shift_meV": -29, "shift_at_300_K_meV": -87}, "valence_edge_at_a_fixed_lattice": {"at": "Γ", "slope_at_300_K_meV_per_K": 0.5, "zero_point_shift_meV": 129, "shift_at_300_K_meV": 229}, "conduction_edge_at_a_fixed_lattice": {"at": "Γ", "slope_at_300_K_meV_per_K": -0.27, "zero_point_shift_meV": -54, "shift_at_300_K_meV": -111}, "frohlich_coupling": {"hole": 4.6, "electron": 1.4}, "frohlich_binding_meV": {"hole": 129, "electron": 40}, "frohlich_mass_m_e": {"hole": 2.8, "electron": 0.26}, "mean_electronic_permittivity": 3.5, "mean_static_permittivity": 6.3, "mean_polar_phonon_meV": 28, "mean_phonon_meV": 18, "rms_displacement_along_one_axis_pm": {"Na": {"0 K": 7.1, "300 K": 13.6}, "Se": {"0 K": 4.7, "300 K": 11.2}}, "volume_change_in_a_learned_potential_percent": {"0 K": 0.96, "300 K": 2.95}}, "structure": {"cell": {"a": 6.751}, "sites": [["Na", "8c", 0.25, 0.25, 0.25], ["Se", "4a", 0, 0, 0]], "relaxed_in": "r²SCAN+rVV10", "starting_structure": "a measured one from the Crystallography Open Database"}, "ground_state": {"method": "r²SCAN+rVV10", "program": "our DFT code", "energy_above_hull_meV_per_atom": 0, "band_gap_eV": 2.63, "magnetic_order": "none"}, "notes_on_the_results": {"notes": ["A second learned potential, PET-MAD, gives its own expansion, likewise of a structure that it relaxed, which moves the gap by −31 meV at 0 K and −89 meV at 300 K, with a slope of −0.260 meV/K.", "Halving that mesh moves the shifts at 0 and 300 K by 19 and 2 meV, and the slope by 0.09 meV/K.", "In VASP's runs for the vibrations, the gap between the wave vectors of the ground state's edges is 2.73 eV before any shift.", "The remaining notes are on the crystal's structure and ground state.", "Learned potentials relaxed some other structures of this formula and put them higher, and DFT didn't calculate them, so one may still be lower."]}, "run_times": {"this_property": ["Our DFT code, r²SCAN single point (3 atoms, 6×6×6 k-mesh): 4 s on 4 vCPUs (AMD EPYC).", "Our DFT code, r²SCAN DFPT permittivity and Born charges with their ground state (3 atoms, 6×6×6 k-mesh, further k-points of its own for the field's response): 9 s on 4 vCPUs (AMD EPYC).", "The learned potential PET-OMAD, relaxation, and quasi-harmonic phonons in supercells (3-atom unit cell): 40 s on 4 vCPUs (AMD EPYC).", "Our DFT code, r²SCAN+rVV10 single point, 7 runs (3 atoms, 8×8×8 k-mesh): 4 to 5 s each on 4 vCPUs (AMD EPYC), summing to 32 s.", "Our DFT code, r²SCAN+rVV10 single point with band energies, 7 runs (3 atoms, 5×5×5 k-mesh, bands at 20 k-points): 4 s each on 4 vCPUs (AMD EPYC), summing to 28 s.", "The learned potential PET-MAD, relaxation, and quasi-harmonic phonons in supercells (3-atom unit cell): 56 s on 4 vCPUs (AMD EPYC)."]}}